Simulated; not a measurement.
{"property": "capture of carriers at a defect's level", "host": "α-quartz SiO₂", "formula": "SiO2", "space_group": "P3_221", "defect": "Ga on a site of Si next to Hf on a site of Si", "symbol": "Ga_Si–Hf_Si", "level": "(+1/0)", "series": ["Capture at the levels of Ga_Si–Hf_Si in α-quartz SiO₂", "Capture at the (+1/0) level of Ga_Si in α-quartz SiO₂, alone and with a neighbouring defect", "Capture at the (+1/0) level of Hf_Si in α-quartz SiO₂, alone and with a neighbouring defect"], "method": "Every value is calculated by DFT, and not measured, in our plane-wave PAW DFT code. Each is under its method's name: the screened hybrid HSE06; DD-r²SCAN, which is r²SCAN with a share of 1/ε∞ = 0.417 of unscreened exact exchange; the middle-range hybrid HISS; or plain r²SCAN, whose gap is too narrow. The cell has 144 sites, on r²SCAN's lattice, with one mean-value k-point and smooth cutoffs centred on 510 eV (HSE06 and HISS) and 540 eV (DD-r²SCAN and r²SCAN). Each charge's start came from a search of many sites, shapes and spins in r²SCAN and HSE06, on an earlier build. HSE06 relaxed those starts. To find two states that a downhill path joins, one charge's structure is then given the other charge and relaxed. Each method relaxed both states at those spins, and followed each along the line through the minima, with closed shells kept unpolarised. Lower electronic states were searched for at both minima's structures, and not at the other points. The points take a looser SCF tolerance than the default, which moved a test's energy by under 0.2 meV. Where the carrier leaves its orbital on the defect, the difference of the two curves is extended as a straight line. Levels have Kumagai and Oba's correction (Phys. Rev. B 89, 195205), and count from that method's own band edges. The ions beyond the cell are added, as a second vibration that a point charge displaces, to the relaxation energies, Huang–Rhys factors, light, barriers and cross-sections. Cross-sections follow Alkauskas, Yan and Van de Walle (Phys. Rev. B 90, 075202), on each method's anharmonic curves. All take HSE06's electron–phonon coupling with the bands within 26 meV of the edge, uncorrected for the cell's charge, and a point charge's Sommerfeld factor at HSE06's harmonic mean mass. That analysis is by our own code. There is no spin–orbit coupling, dispersion term, vibrational entropy or narrowing of the gap by vibrations.", "lab_check": {"result": "This kind missed most of the marks that were set before it was compared with measurements. Only its levels passed. The figures are HSE06's, mostly for Si, Ge and GaN, and no gate oxide or silicon nitride was checked.", "levels": "Passed in HSE06 and DD-r²SCAN, and missed in the other two. 55 of 57 were found, and missed by 0.13 eV on average (10% of the gap), and by up to 0.67. DD-r²SCAN's missed by 0.13, HISS's by 0.18 and r²SCAN's by 0.28. Differences within a host missed by 0.14 eV, which is 90% of their mean size, though those over 0.2 eV had the right sign in 93% of pairs. The only three in oxides (Ga₂O₃ and ZnO) were all about 0.4 eV too shallow (34 to 71% of their depth). HSE06's gaps of GaN and AlN are 8% too narrow, and the other hybrids' 5 to 16% too wide. Oxides' gaps may be further off.", "relaxation_energies": "Missed. 20 were too large by 0.17 eV on average (53% of the measured mean), as an offset and not a factor, and the other hybrids' were larger still. In GaN about 0.07 eV of that comes from how the measured ones are defined. Changes within a host were good to 28%, and those over 0.1 eV had the right sign in 96% of pairs. Ten phonon energies were 37% too low, largely as they leave out the ions beyond the cell.", "light": "Missed. All 16 energies were too low, by 0.45 eV on average (17%; DD-r²SCAN's missed by 12% and HISS's by 11%) and by up to 1.3 in ZnO, though changes over 0.2 eV within a host all had the right sign. Ten widths in GaN were within 11% on average, but their order was unreliable.", "cross_sections": "Missed badly. 30 of 44 got a value. The 16 that release under three times their relaxation energy were off by a median factor of 10, and by up to 10⁵. The other 14 were off by a median factor of about 6,000, and by up to 10¹⁰ or more, nearly all too low, as were all 7 at attractive centres.", "barriers": "Missed. The cross-sections' own had a value for only 11, which missed by 0.02 eV on average, or as much as their size. Of the 16 classical barriers on the curves, 8 were under 0.1 eV, and the rest were 0.12 to 2.3 eV. So a high barrier or a small cross-section here doesn't show that the real capture is slow."}, "known_error": "A random sample, of 69 levels of 25 defects, was repeated in HSE06 in a cell about twice as large, at one k-point. In gaps over 2 eV the levels moved by 0.3% of the gap on average, the relaxation energies by 1.5% of their mean and the barriers by 5% of theirs. In narrower gaps those were 1.3%, 7% and 27%, the last mostly in a few cases. Cross-sections typically moved under twofold, but at worst by over 10⁵ (in Ge). By the later, fuller set of those repeats, about one in nine distances between the minima, and one in seven Huang–Rhys factors, moved by 10% or more. Searching 26 crossings in all coordinates changed their barriers by about 20% of their mean, and lowered 5 by over 0.1 eV. In a small cell, VASP's HSE06 repeated 172 sums of the two relaxation energies to 0.3% of their mean in the wider gaps, and to 0.5% in the narrower. In one more it ended in another electronic state, and was 55% higher. A barrier that rests on an extended curve is rough. Searching 61 defects again, with three times the random moves, found a lower state at 7 of their 183 stable charges (4%).", "definitions": "Q is the mass-weighted distance along the straight line from the higher charge's minimum (x = 0) to the lower's (x = 1). A charge's relaxation energy is its energy at the other's structure above its own minimum. Its phonon energy is from the cell's curvature along Q about that minimum, and its Huang–Rhys factor counts the phonons in its relaxation. A barrier on the curves is the least classical energy at which the two states meet, with the carrier at its band's edge. Tunnelling or a crossing off the line can make a real activation energy far lower, and a repulsive centre's field adds to it. Marcus's is (released − λ)²/4λ, for the mean relaxation energy λ, where the two are within twofold. A capture is inverted if it releases more than the final charge's relaxation energy. Light's energies are vertical ones, between the level and that band's edge. They're given where they lie in the gap and both charges keep the carrier on the defect, and don't show that it glows. A width is at half height, for a Gaussian. It takes one vibration along the line for all those in the cell, and so is narrower than they would give wherever soft and stiff ones both take part. A cross-section is for direct capture by many phonons alone, into one final structure, and is the coefficient over √(3kT/m), with the density-of-states mass. It leaves out capture through excited or hydrogen-like states, other vibrations, Auger capture and light, so a real one can be far larger. The carrier is taken to be in its band, though many oxides trap holes by themselves. A host's atom between the sites, with an empty site beside it, has sometimes just swung aside by about 1 Å, with its bonds whole. A small v is a vacancy.", "notes_with_values_in_HSE06_unless_they_name_another_method": ["Some of these results are doubtful; see the notes after them."], "band_gap_eV": {"HSE06": 7.82, "DD-r²SCAN": 10.58, "HISS": 8.97, "r²SCAN": 6.61}, "level_above_valence_band_eV": {"HSE06": 0.15, "DD-r²SCAN": 1.87, "HISS": 0.74}, "distance_between_the_minima_u½Å": {"HSE06": 3.08, "DD-r²SCAN": 3.09, "HISS": 3.13}, "longest_move_of_an_atom_Å": {"HSE06": 0.21, "DD-r²SCAN": 0.22, "HISS": 0.22}, "part_of_each_relaxation_energy_from_ions_beyond_the_cell_eV": 0.33, "states": [{"charge": 1, "net_spin_μB": 2, "structure_in_HSE06": "One Ga lies on a 4-fold site of Si, with 4 O at 1.72 to 1.94 Å. One Hf lies between the sites, with 5 O at 1.89 to 2.40 Å. A 4-fold site of Si is empty, 4.41 Å from the Ga and 1.33 Å from the Hf. Those two atoms are 3.12 Å apart.", "relaxation_is_a_rough_one_from_an_extended_curve_in": "HSE06 and HISS", "relaxation_energy_eV": {"HSE06": 1.11, "DD-r²SCAN": 1.57, "HISS": 1.48}, "phonon_energy_meV": {"HSE06": 27, "DD-r²SCAN": 31, "HISS": 30}, "Huang_Rhys_factor": {"HSE06": 32.0, "DD-r²SCAN": 42.0, "HISS": 41.0}}, {"charge": 0, "net_spin_μB": 1, "structure_in_HSE06": "One Ga lies on a 4-fold site of Si, with 4 O at 1.74 to 1.90 Å. One Hf lies between the sites, with 5 O at 1.89 to 2.30 Å. A 4-fold site of Si is empty, 4.48 Å from the Ga and 1.46 Å from the Hf. Those two atoms are 3.07 Å apart.", "relaxation_energy_eV": {"HSE06": 1.56, "DD-r²SCAN": 1.81, "HISS": 1.78}, "phonon_energy_meV": {"HSE06": 36, "DD-r²SCAN": 40, "HISS": 39}, "Huang_Rhys_factor": {"HSE06": 37.0, "DD-r²SCAN": 40.0, "HISS": 40.0}}], "electron_capture": {"reaction": "Ga_Si–Hf_Si(+1) + e⁻ → Ga_Si–Hf_Si(0)", "centre": "attractive", "energy_released_eV": {"HSE06": 7.67, "DD-r²SCAN": 8.72, "HISS": 8.24}, "barrier_rests_on_an_extended_curve_in": "HSE06, DD-r²SCAN and HISS", "barrier_on_the_curves_eV": {"HSE06": "over 2.5", "DD-r²SCAN": "over 2.5", "HISS": "over 2.5"}, "Marcus's_barrier_eV": {"HSE06": "over 2.5", "DD-r²SCAN": "over 2.5", "HISS": "over 2.5"}, "emitted_light_eV": {"HSE06": 6.11, "DD-r²SCAN": 6.91, "HISS": 6.46}, "its_width_at_0_K_eV": {"HSE06": 0.68, "DD-r²SCAN": 0.71, "HISS": 0.71}, "absorbed_light_that_frees_the_carrier_eV": {"DD-r²SCAN": 10.28}, "doubts_on_the_cross_section": "In HSE06 the capture releases over three times its relaxation energy, where one vibration gives far too little, and other routes usually take over. The coupling along the line is very weak, as it is where symmetry forbids it, so other vibrations, or a band just past the edge, may carry the capture. An attractive centre often captures much faster through its hydrogen-like states.", "direct_multiphonon_cross_section_at_300_K_cm²": {"HSE06": "under 1e-24", "DD-r²SCAN": "under 1e-24", "HISS": "under 1e-24"}, "in_HSE06": {"coupling_eV_per_u½Å": 0.0023, "coupling_taken_at": "Ga_Si–Hf_Si(+1)", "Sommerfeld_factor_at_300_K": 25.0}}, "hole_capture": {"reaction": "Ga_Si–Hf_Si(0) + h⁺ → Ga_Si–Hf_Si(+1)", "centre": "neutral", "energy_released_eV": {"HSE06": 0.15, "DD-r²SCAN": 1.87, "HISS": 0.74}, "barrier_rests_on_an_extended_curve_in": "HSE06, DD-r²SCAN and HISS", "barrier_on_the_curves_eV": {"DD-r²SCAN": 0.02}, "Marcus's_barrier_eV": {"HSE06": 0.26, "DD-r²SCAN": 0.0, "HISS": 0.12}, "emitted_light_eV": {"DD-r²SCAN": 0.3}, "absorbed_light_that_frees_the_carrier_eV": {"HSE06": 1.71, "DD-r²SCAN": 3.67, "HISS": 2.52}, "direct_multiphonon_cross_section_at_300_K_cm²": {"HSE06": 1.9e-18, "DD-r²SCAN": 4.9e-15, "HISS": 2.2e-16}, "its_range_among_the_hybrids_in_decades": 3.4, "in_HSE06": {"coupling_eV_per_u½Å": 0.014, "coupling_taken_at": "Ga_Si–Hf_Si(+1)", "Sommerfeld_factor_at_300_K": 1.0, "coefficient_at_300_K_cm³_per_s": 1.1e-11, "cross_section_cm²": {"150 K": 3.3e-20, "450 K": 1.2e-17}, "its_activation_energy_near_300_K_eV": 0.13}}, "agreement_between_methods": {"the_level_lies": {"in the gap's lower half": "HSE06, DD-r²SCAN and HISS"}, "the_lower_barrier_on_the_curves_is": {"the hole's": "HSE06, DD-r²SCAN and HISS"}, "the_electron's_capture_is": {"inverted": "HSE06, DD-r²SCAN and HISS"}, "the_hole's_capture_is": {"not inverted": "HSE06 and HISS", "inverted": "DD-r²SCAN"}, "range_of_λ_among_the_hybrids_as_percent_of_its_mean": 23}, "atoms_in_HSE06": {"orbital_that_takes_the_carrier": "By Löwdin's projections at x = 0.5 and one k-point, which can make like atoms differ, it has 62% on O8 (mostly p) and 7% on O9 (mostly p), and 6% on the half of the atoms that is furthest from the defect.", "bonds_and_near_distances_that_change_most_Å_from_+1_to_0": ["O8–Ga1 1.945 → 1.766", "O1–Hf1 2.929 → 3.076", "O8–Si1 1.708 → 1.587", "O4–Hf1 2.395 → 2.301", "O4–Ga1 1.814 → 1.875", "O5–Ga1 1.847 → 1.897"], "columns": "atom | place at x = 0, in Å from the defect's middle | move to x = 1, in Å | moments at x = 0 and 1, in μB | Bader charges likewise", "nearest_atoms": ["Ga1 | -1.95 1.20 -1.01 | -0.04 0.17 0.12 | 0.01 0.00 | 2.03 2.04", "Hf1 | 0.46 -0.41 0.13 | -0.11 0.05 -0.03 | 0.00 0.00 | 2.77 2.76", "O1 | 2.42 -1.38 2.08 | 0.03 0.00 0.02 | 0.87 0.87 | -0.86 -0.86", "O2 | -3.01 1.83 -2.22 | 0.05 -0.17 -0.09 | 0.02 0.00 | -1.47 -1.51", "O3 | 2.25 -0.06 -0.51 | -0.07 0.01 -0.01 | 0.01 0.01 | -1.48 -1.50", "O4 | -1.93 -0.31 -0.01 | -0.01 -0.01 -0.07 | 0.02 0.00 | -1.50 -1.54", "O5 | -0.17 0.96 -1.42 | -0.04 0.04 -0.01 | 0.00 0.00 | -1.51 -1.53", "O6 | 0.27 0.55 1.76 | 0.02 0.00 0.01 | 0.01 0.00 | -1.49 -1.48", "O7 | 0.36 -2.32 0.21 | -0.01 0.04 -0.01 | 0.00 0.00 | -1.49 -1.50", "O8 | -1.97 2.44 0.49 | -0.02 0.00 0.02 | 0.81 0.00 | -0.87 -1.51", "Si1 | -0.92 3.68 1.00 | -0.08 -0.10 -0.02 | 0.03 0.00 | 3.33 3.34", "O9 | -0.06 3.05 2.19 | 0.02 0.05 0.02 | 0.05 0.00 | -1.64 -1.68"]}, "curves_in_HSE06": {"columns": "x | Q in u½Å | the cell's energy in eV above its own minimum, of Ga_Si–Hf_Si(+1) | of Ga_Si–Hf_Si(0). Brackets mark a point that the curve leaves out, as one charge's electrons are changing their state there or before it, and a dash one that wasn't obtained.", "points": ["-1.75 | -5.38 | 2.595 | –", "-1.28 | -3.96 | 1.400 | –", "-0.85 | -2.61 | 0.604 | (3.470)", "-0.43 | -1.33 | 0.155 | 2.351", "0.00 | 0.00 | 0.000 | 1.228", "0.25 | 0.77 | 0.049 | 0.721", "0.50 | 1.54 | 0.176 | 0.335", "0.75 | 2.31 | (0.305) | 0.088", "1.00 | 3.08 | (0.379) | 0.000", "1.32 | 4.07 | (0.537) | 0.161", "1.61 | 4.97 | – | 0.622", "1.90 | 5.85 | – | 1.422", "2.18 | 6.74 | – | 2.623"]}, "host_crystal": {"primitive_cell_Å": ["4.9192 0.0000 0.0000", "-2.4596 4.2602 0.0000", "0.0000 0.0000 5.4160"], "supercell_matrix": [[-2, 1, 0], [-2, -3, 0], [2, 1, 2]], "nearest_image_Å": 13, "means_over_directions_in_r²SCAN": {"optical_permittivity": 2.4, "static_permittivity": 4.5, "mean_longitudinal_optical_phonon_meV": 124}, "masses_of_one_band_and_valley_in_HSE06": {"electron": {"density_of_states": 0.49, "harmonic_mean": 0.49}, "hole": {"density_of_states": 4.2, "harmonic_mean": 3.0}}}, "notes_on_the_results": {"notes_with_values_in_HSE06_unless_they_name_another_method": ["This Ga_Si–Hf_Si(+1) lies 0.05 eV above the lowest that was found at that charge. The level between the two charges' lowest states is at 0.21 eV from the valence band's edge.", "In Ga_Si–Hf_Si(+1), Hf has left its site.", "The search for starts, in HSE06 or r²SCAN, met a state well under its own lowest Ga_Si–Hf_Si(+1), at this charge or another, in which the host had rearranged further or another defect had formed. That state wasn't taken as a start.", "In Ga_Si–Hf_Si(0), Hf has left its site.", "In r²SCAN a carrier spread over the cell on relaxing, so there are no values.", "A level that involves a strongly relaxed state can depend on the cell. "]}, "run_times": ["HSE06 relaxation and search for lower electronic states in our DFT code, 3 runs (144 atoms): 29 to 82 s each on one H100.", "HSE06 in our DFT code: both charges' relaxations, the points of both curves, and the searches for lower electronic states (144 atoms): 312 s on one H100.", "HSE06 relaxation of the perfect supercell, and band edges in the primitive cell, in our DFT code (144 atoms): 15 s on one H200.", "HSE06 electron–phonon couplings with the band edges in our DFT code (144 atoms): 89 s on one H100.", "DD-r²SCAN in our DFT code: both charges' relaxations, the points of both curves, and the searches for lower electronic states (144 atoms): 374 s on one H100.", "DD-r²SCAN relaxation of the perfect supercell, and band edges in the primitive cell, in our DFT code (144 atoms): 14 s on one H200.", "HISS in our DFT code: both charges' relaxations, the points of both curves, and the searches for lower electronic states (144 atoms): 288 s on one H100.", "HISS relaxation of the perfect supercell, and band edges in the primitive cell, in our DFT code (144 atoms): 24 s on one H200.", "r²SCAN in our DFT code: both charges' relaxations, the points of both curves, and the searches for lower electronic states (144 atoms): 1,006 s on 32 vCPUs (Intel Xeon 6975P-C).", "r²SCAN relaxation of the perfect supercell, and band edges in the primitive cell, in our DFT code (144 atoms): 10 s on 32 vCPUs (AMD EPYC)."]}